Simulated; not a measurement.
{"formula": "CaPt2O4", "space_group": "P4_2/mmc", "property": "phonon-limited electrical resistivity", "method": {"name": "An attempt at harmonic phonons and their coupling to each spin's electrons by linear response in PBEsol, without spin–orbit coupling", "program": "dft", "known_error": "It leaves out magnons and disorder of the spins, and in our tests it gave 0.24 to 0.79 times the measured resistivities of seven magnets that are ordered at 300 K, and Fe's current a polarisation of 21%, against 77% measured in a film (arXiv:2412.20531)."}, "notes": ["It's in PBEsol since we don't run r²SCAN's linear response on magnets.", "The remaining notes are on the crystal's structure and ground state.", "Without a U, r²SCAN can turn an insulating oxide or halide with moments into a metal.", "r²SCAN can give a metal moments that are too large, or that the real one lacks, and can choose the wrong order."], "caution": "The crystal's structure or ground state is in some doubt; see the notes after the results.", "structure": {"cell": {"a": 5.708, "c": 5.669}, "sites": [["Ca", "2c", 0, 0.5, 0], ["Pt", "4j", 0.2414, 0, 0], ["O", "8n", 0.2426, 0.2426, 0.25]], "relaxed_in": "r²SCAN", "starting_structure": "a calculated one from the Materials Project"}, "values": {"resistivity_300K_microohm_cm": null}, "ground_state": {"method": "r²SCAN", "program": "dft", "energy_above_hull_meV_per_atom": 119, "magnetic_order": "ferromagnetic", "kind_of_order_is_decided_in_this_method": false}, "notes_on_the_results": {"notes": ["No value is given. PBEsol loses its moments, so the response would be of another state than the ground state's. Either state may be the real one.", "The remaining notes are on the crystal's structure and ground state.", "The magnetic order is undecided, since the lowest states are too close to rank with confidence.", "The moments vanish in a run with spin–orbit coupling, so the magnetic order that is given may exist only without it."]}, "run_times": {"this_property": ["PBEsol single point, 3 runs (14 atoms): from 11 s (48 k-points, spin-polarised) to 36 s (432 k-points, spin-polarised) on 4 vCPUs, summing to 71 s.", "PBEsol relaxation (14 atoms, 200 k-points, 7 steps): 18 s on 4 vCPUs (Intel Xeon).", "Together these used 5.9 vCPU-minutes."]}}